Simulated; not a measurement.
{"material": "perovskite SrTiO₃, as a (110) film at −2% biaxial strain", "wanted": "its permittivity, soft modes and gap, as a capacitor's dielectric", "series": ["perovskite SrTiO₃, as a (hkl) film at −2% biaxial strain: the film's plane changes", "perovskite SrTiO₃, as a (110) film under biaxial strain: the strain changes", "perovskite ATiO₃, as a (110) film at −2% biaxial strain: A changes", "perovskite SrMO₃, as a (110) film at −2% biaxial strain: M changes"], "method": "Plane-wave PAW DFT in VASP 6.6.1 (a patched build, r10), at 0 K and without spin, in a neutral periodic cell, Sr₄Ti₄O₁₂. It has a cutoff of 600 eV, mostly the GW potentials, a correction for Pulay stress, and 16 k-points, moved a quarter of a step off Γ. The learned potential PET-MAD searched for distortions from 34 shaken starts, in 2 orientations, and PBEsol relaxed its lowest minimum. Each functional relaxed the atoms and the lattice itself, and went on downhill wherever a vibration at Γ was unstable, alone or with a strain, whose stiffness was taken from the learned potential. So only distortions with this cell's period were tried. The film is a bulk cell with no surfaces, which can stretch and shear out of its plane. Its strain is counted from the stress-free cell's lattice in the same functional, made cubic at its own volume, and is positive in tension. Force constants are by central differences: along all 57 directions in PBEsol, and along the soft and polar ones (13 in r²SCAN+rVV10 and 14 in the LDA) in the others, with PBEsol's between the rest. Optical permittivities and Born charges are by perturbation theory, which VASP doesn't have for meta-GGAs. So each permittivity that is labelled r²SCAN+rVV10 has that functional's structure and forces, but PBEsol's optical part and Born charges on that structure. For fields of 1 MV/cm, the atoms are relaxed at fixed strain under the field's forces on their zero-field Born charges, with the symmetry that the field leaves. Gaps are on a finer mesh through Γ. A hybrid's is for the r²SCAN+rVV10 structure, as PBEsol's gap there plus the hybrid's change from it on a coarse mesh. The dielectric-dependent hybrid is PBE0 with its share of exact exchange set to 1 over PBEsol's mean optical permittivity there.", "definitions": "Permittivities are relative and at fixed strain, for one domain with classical ions at 0 K, and have no part from moving walls, hopping defects or carriers. a, b and c are the conventional axes of the ideal perovskite structure, as this cell deforms them. Where it shears them, values along a, b and c are along the three perpendicular directions that lie nearest to them. A mean is a third of the trace. A numerical range is for every force constant being 0.1 eV/Å² stiffer or softer, and a permittivity is given as over a value where a direction that carries a dipole is too flat to resolve. The permittivity between two fields is the change in electric displacement over the change in field, each applied to the relaxed cell. An axis's soft mode is the lowest transverse vibration that gives at least a tenth of the ions' permittivity along it, or else the one that gives most. Where several give about a tenth, a slight change in the forces can change which that is. Even with no strain, a film's plane can split equal vibrations, and so their share. A negative frequency is an imaginary one. A polar distortion is one that allows a polarisation which the ions on their ideal sites wouldn't, and may be only a dopant's off-centring. Shifts are from the nearest ideal sites, less the anions' mean shift. Their polarisation has no part from the electrons, and includes that of the atoms that move around a dopant or vacancy, which isn't ferroelectricity. Space groups hold within 0.012 Å, and coordinations are Hoppe's effective ones. A cell's framework is the bonds of the cations on Ti's sites, up to 1.3 times each one's mean length. The cell counts as its phase while it keeps most of the ideal framework's bonds, gains few others, and keeps roughly its shape, so it may be tilted, distorted, or rebuilt around a dopant.", "known_errors": ["Against measurements, where the first method is judged by marks that were set beforehand. In these checks alone, a cell with any polar distortion counts as having a 1/ε of 0, since none of the measured crystals is ferroelectric.", "1/ε of titanates and KTaO₃ at room temperature, in r²SCAN+rVV10, PBEsol and the LDA: 5 values are off by a mean 46%, 61% and 32%, or with signs −43%, −61% and −12% (mark 20%). That misses. Scored again afterwards, with each polar cell's own permittivity: 5 values are off by a mean 36%, 42% and 32%, or with signs −33%, −41% and −12%.", "1/ε of rutile, titanates and BaZrO₃ under 50 K, in r²SCAN+rVV10, PBEsol and the LDA: 6 values are off by a mean 32%, 49% and 31%, or with signs −27%, −49% and −2.7% (mark 20%). That misses.", "1/ε between undoped oxides or their axes, in r²SCAN+rVV10, PBEsol and the LDA: 20 changes are off by 23%, 24% and 26% of their mean size (mark 50%); the sign is right in 20, 20 and 20 of 20 (mark 80%). That passes. Scored again afterwards, with each polar cell's own permittivity: 20 changes are off by 24%, 26% and 26% of their mean size; the sign is right in 20, 19 and 20 of 20.", "Whether a crystal, alloy or strained film is ferroelectric when cold, in r²SCAN+rVV10, PBEsol and the LDA: it's right in 17, 15 and 17 of 19 (mark 80%). That passes.", "Anatase's soft mode under strain, with no measurement on strained rutile, in r²SCAN+rVV10, PBEsol and the LDA: 3 changes are off by 113%, 121% and 62% of their mean size (mark 50%); the sign is right in 3, 3 and 3 of 3 (mark 100%). That misses.", "SrTiO₃'s permittivity between ±1 MV/cm at room temperature, from a fit that is probably extrapolated, and which of two directions in rutile a field lowers more, in r²SCAN+rVV10, PBEsol and the LDA: 1 value is off by 39%, 54% and 17%, or with signs 39%, 54% and 17% (mark 30%); the sign is right in 1, 1 and 1 of 1 (mark 100%). That misses.", "Undoped oxides' soft modes at room temperature, in r²SCAN+rVV10, PBEsol and the LDA: 11 values are off by a mean 17%, 27% and 15%, or with signs −14%, −27% and −9% (mark 15%). That misses.", "Lattice constants from rutile to RuO₂, IrO₂ and SnO₂, in r²SCAN+rVV10, PBEsol and the LDA: 6 changes are off by 10%, 17% and 16% of their mean size (mark 20%); the sign is right in 6, 6 and 6 of 6 (mark 100%). That passes.", "Undoped oxides' lattice constants at room temperature, in r²SCAN+rVV10, PBEsol and the LDA: 12 values are off by a mean 0.2%, 0.3% and 1.2%, or with signs −0.2%, −0.3% and −1.2% (mark 0.5%). That passes.", "Undoped oxides' optical permittivity, which for the first method is PBEsol's on its structure, in r²SCAN+rVV10, PBEsol and the LDA: 7 values are off by a mean 15%, 16% and 15%, or with signs 15%, 16% and 15% (mark 10%). That misses.", "Undoped oxides' gaps, mostly optical ones, in HSE06, the dielectric-dependent hybrid, r²SCAN+rVV10, PBEsol and the LDA: 18 values are off by a mean 8%, 6%, 29%, 42% and 40%, or with signs −2.6%, 3.0%, −29%, −42% and −40% (mark 10%); 11 changes are off by 38%, 20%, 38%, 48% and 43% of their mean size (mark 50%); the sign is right in 10, 11, 10, 9 and 10 of 11 (mark 80%). That passes.", "Undoped SrTiO₃ is slightly ferroelectric here in r²SCAN+rVV10 and PBEsol, but not in the LDA, so a change that undoes this can raise its permittivity. The real crystal isn't polar even when cold, because of its ions' quantum motion, which is left out here.", "A ferroelectric cell's permittivity is that of one frozen domain. So a dopant or strain that makes it more polar can lower it here, and yet raise it at room temperature, by bringing the Curie point nearer. No such permittivity has a check against measurements.", "A finer k-mesh moved a soft mode's force constant by up to 0.1 eV/Å² in rutile, anatase and SrTiO₃, which is about 3% of a permittivity of 100, and 30% of one of 1,000. Equivalent axes can differ by as much. Four cases were repeated whole on finer meshes, which moved their gaps by under 1%.", "In the first 63 repeats in Quantum ESPRESSO, with other potentials, PBEsol's 1/ε differed by a median 3%. Soft crystals differed more: KTaO₃'s permittivity was about 330 here and 2,500 there, and BaO's 109 and 75.", "The learned potential slightly favours polar forms. Of the first 135 cells that were searched again from another seed, two ended lower, by 1 and 4 meV per formula unit. "], "doubts": ["Some of these results are doubtful; see the notes after them."], "static_permittivity_normal_to_the_film": {"r²SCAN+rVV10": 1150, "PBEsol": 338, "LDA": 421}, "static_permittivity_along_a_b_c": {"r²SCAN+rVV10": [800, 800, 116], "PBEsol": [425, 425, 139], "LDA": [424, 424, 101]}, "mean_static_permittivity": {"r²SCAN+rVV10": 570, "PBEsol": 330, "LDA": 316}, "principal_static_permittivities": {"r²SCAN+rVV10": [116, 458, 1150], "PBEsol": [139, 338, 510], "LDA": [101, 421, 426]}, "optical_permittivity_along_a_b_c": {"PBEsol on the r²SCAN+rVV10 structure": [6.32, 6.32, 6.32], "PBEsol": [6.26, 6.26, 6.3], "LDA": [6.38, 6.38, 6.33]}, "normal to the film": {"static_permittivity's_numerical_range": {"r²SCAN+rVV10": [820, 1910], "PBEsol": [302, 385], "LDA": [369, 492]}, "permittivity_between_fields_of_±1_MV_per_cm": {"r²SCAN+rVV10": 248, "PBEsol": 267, "LDA": 200}, "polarisation_gained_in_each_field_uC_per_cm2": {"r²SCAN+rVV10": [27.22, 16.53], "PBEsol": [35.27, 11.9], "LDA": [17.64, 17.64]}, "energy_stored_in_each_field_J_per_cm3": {"r²SCAN+rVV10": [5.87, 5.65], "PBEsol": [4.88, 4.71], "LDA": [6.57, 6.57]}}, "soft_mode_along_a_b_c_per_cm": {"r²SCAN+rVV10": [48, 48, 148], "PBEsol": [52, 52, 133], "LDA": [78, 78, 154]}, "its_share_of_the_ions'_permittivity": {"r²SCAN+rVV10": [0.71, 0.71, 0.84], "PBEsol": [0.36, 0.36, 0.85], "LDA": [0.5, 0.5, 0.76]}, "the_cell's_lowest_and_highest_optical_vibration_per_cm": {"PBEsol": [52, 843]}, "gap_eV": {"r²SCAN+rVV10": 2.39, "PBEsol": 2.05, "LDA": 2.03, "HSE06": 3.5, "dielectric-dependent hybrid": 3.41}, "dielectric-dependent_hybrid's_share_of_exact_exchange": 0.158, "space_group": {"r²SCAN+rVV10": "Imm2, with a polar distortion", "PBEsol": "Imm2, with a polar distortion", "LDA": "Imma"}, "a_b_c_A": {"r²SCAN+rVV10": [3.885, 3.885, 3.819], "PBEsol": [3.881, 3.882, 3.815], "LDA": [3.847, 3.846, 3.777]}, "angles_deg": {"r²SCAN+rVV10": [90.0, 90.0, 88.1], "PBEsol": [90.0, 90.0, 88.0], "LDA": [90.0, 90.0, 87.9]}, "volume_per_formula_unit_A3": {"r²SCAN+rVV10": 57.62, "PBEsol": 57.45, "LDA": 55.84}, "mean_polar_shift_of_Ti_along_a_b_c_A": {"r²SCAN+rVV10": [-0.016, -0.016, 0.0], "PBEsol": [-0.034, -0.035, 0.0], "LDA": [0.0, 0.0, 0.0]}, "polarisation_of_the_ions'_shifts_by_formal_charges_uC_per_cm2": {"r²SCAN+rVV10": 3.2, "PBEsol": 7.0, "LDA": 0.0}, "mean_angle_at_the_anions_that_join_octahedra_deg": {"r²SCAN+rVV10": 170.3, "PBEsol": 168.8, "LDA": 168.0}, "as_a_film": {"normal_along_a_b_c": [0.71, 0.71, 0.0], "mean_stress_in_the_plane_GPa": {"r²SCAN+rVV10": -7.5, "PBEsol": -6.7, "LDA": -7.4}, "energy_over_the_stress-free_cell_meV_per_formula_unit": {"r²SCAN+rVV10": 51.4, "PBEsol": 44.6, "LDA": 48.6}}, "what_explains_them_in_r²SCAN+rVV10": {"by_element": {"Sr": {"mean_bond_A": 2.702, "shortest_bond_A": 2.565, "coordination": 11.3, "largest_shift_A": 0.02, "mean_PBEsol_born_charge_along_a_b_c_e": [2.55, 2.55, 2.51]}, "Ti": {"mean_bond_A": 1.938, "shortest_bond_A": 1.92, "coordination": 6.0, "largest_shift_A": 0.02, "mean_PBEsol_born_charge_along_a_b_c_e": [7.2, 7.2, 7.38]}, "O": {"largest_shift_A": 0.21, "mean_PBEsol_born_charge_along_a_b_c_e": [-3.25, -3.25, -3.3]}}, "framework's_bonds": {"ideal": 24, "lost": 0, "new": 0}, "valence_edge": {"over_the_mean_potential_at_the_oxygen_cores_eV": 122.16, "elements'_shares": {"O": 0.97}}, "conduction_edge": {"over_the_mean_potential_at_the_oxygen_cores_eV": 124.55, "elements'_shares": {"Ti": 0.93}}}, "changes": {"from": "perovskite SrTiO₃, as a (110) film at 0% biaxial strain", "1000 over the static permittivity normal to the film": {"r²SCAN+rVV10": -1.2, "PBEsol": -1.4, "LDA": 1.3, "methods_agree_on_the_sign": "no", "note": "In r²SCAN+rVV10 this change is only an estimate, since a direction in the cell that it's compared with is too flat to resolve. With a force constant of 0.02 eV/Å² there, 1000 over that cell's permittivity is 2.1, but it could be from 0 to 2.9."}, "1000 over the mean static permittivity": {"r²SCAN+rVV10": 0.1, "PBEsol": -0.3, "LDA": 3.0, "methods_agree_on_the_sign": "too close to tell", "note": "In r²SCAN+rVV10 this change is only an estimate, since a direction in the cell that it's compared with is too flat to resolve. With a force constant of 0.02 eV/Å² there, 1000 over that cell's permittivity is 1.6, but it could be from 0 to 2.5."}, "the permittivity between fields of ±1 MV/cm normal to the film": {"r²SCAN+rVV10": -32.0, "PBEsol": -43.0, "LDA": -37.0, "methods_agree_on_the_sign": "yes"}, "the gap, in eV": {"r²SCAN+rVV10": 0.0, "PBEsol": -0.06, "LDA": 0.06, "HSE06": -0.01, "dielectric-dependent hybrid": -0.02, "methods_agree_on_the_sign": "no"}}, "r²SCAN+rVV10_structure": {"cell_A": [[3.884, 0.065, -3.819], [3.884, 0.065, 3.819], [-0.13, -7.77, 0.0]], "fractional_positions": {"Sr": "0.0002 0.0002 0.4998; 0.9987 0.9987 0.0012; 0.4987 0.4987 0.5012; 0.5002 0.5002 0.9998", "Ti": "0.9989 0.4983 0.7514; 0.9983 0.4989 0.2514; 0.4983 0.9989 0.7514; 0.4989 0.9983 0.2514", "O": "0.9824 0.5188 0.4994; 0.0188 0.4824 0.9994; 0.2694 0.2694 0.7310; 0.5188 0.9824 0.4994; 0.2320 0.2320 0.2677; 0.4824 0.0188 0.9994; 0.2321 0.7691 0.7494; 0.2691 0.7321 0.2494; 0.7691 0.2321 0.7494; 0.7320 0.7320 0.7677; 0.7321 0.2691 0.2494; 0.7694 0.7694 0.2310"}}, "notes_on_the_results": {"doubts": ["In r²SCAN+rVV10 a vibration that carries a dipole is so soft that the static permittivity normal to the film is uncertain by more than 20%.", "The functionals differ more than twofold on the static permittivity normal to the film.", "The cell has a polar distortion in r²SCAN+rVV10 and PBEsol but not in the LDA, so their static permittivities lie on opposite sides of a polar instability.", "In r²SCAN+rVV10 and PBEsol a field of 1 MV/cm seems to switch the cell to another polarisation or form, which may even lie slightly lower, so the permittivity between the fields includes that jump, and may not be reversible.", "In r²SCAN+rVV10 and PBEsol the cell is polar, so its permittivity may be a frozen ferroelectric's, and far from that at room temperature."]}, "run_times": ["a search with the learned potential PET-MAD, 2 runs (20 atoms): 85 to 157 s each on 16 vCPUs (AMD EPYC).", "PBEsol relaxation in VASP, 4 runs (20 atoms): 105 to 443 s each on 16 vCPUs (AMD EPYC, Intel Xeon).", "PBEsol forces on displaced atoms in VASP, 5 runs (20 atoms): 440 to 1,289 s each on 16 vCPUs (AMD EPYC, Intel Xeon).", "r²SCAN+rVV10 relaxation in VASP, 3 runs (20 atoms): 293 to 1,237 s each on 16 vCPUs (AMD EPYC).", "PBEsol permittivity and Born charges by perturbation theory in VASP, 3 runs (20 atoms): 616 to 1,308 s each on 16 vCPUs (AMD EPYC).", "r²SCAN+rVV10 forces on displaced atoms in VASP, 6 runs (20 atoms): 593 to 938 s each on 16 vCPUs (AMD EPYC).", "r²SCAN+rVV10 relaxation under constant forces in VASP, 4 runs (20 atoms): 716 to 1,293 s each on 16 vCPUs (AMD EPYC).", "r²SCAN+rVV10 levels on a fine mesh in VASP (20 atoms): 487 s on 16 vCPUs (AMD EPYC).", "PBEsol relaxation under constant forces in VASP, 2 runs (20 atoms): 341 to 701 s each on 16 vCPUs (AMD EPYC).", "PBEsol levels on a fine mesh in VASP, 3 runs (20 atoms): 127 to 202 s each on 16 vCPUs (AMD EPYC).", "LDA relaxation in VASP, 2 runs (20 atoms): 271 to 856 s each on 16 vCPUs (AMD EPYC).", "LDA forces on displaced atoms in VASP, 3 runs (20 atoms): 135 to 491 s each on 16 vCPUs (AMD EPYC).", "LDA permittivity and Born charges by perturbation theory in VASP (20 atoms): 546 s on 16 vCPUs (AMD EPYC).", "LDA relaxation under constant forces in VASP (20 atoms): 360 s on 16 vCPUs (AMD EPYC).", "LDA levels on a fine mesh in VASP (20 atoms): 167 s on 16 vCPUs (AMD EPYC).", "HSE06 single point in VASP, 2 runs (20 atoms): 371 to 454 s each on 32 vCPUs (AMD EPYC).", "dielectric-dependent hybrid single point in VASP (20 atoms): 400 s on 32 vCPUs (AMD EPYC)."]}